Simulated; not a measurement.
{"formula": "HgCd2Te3", "space_group": "Cc", "property": "Seebeck coefficient against doping and temperature", "of": {"carriers": "holes"}, "method": {"name": "Boltzmann equation at a constant relaxation time, on r²SCAN's bands with spin–orbit coupling and without rVV10", "program": "The DFT code and BoltzTraP2 26.3.1", "known_error": "In our tests on 18 doped crystals with gaps under 1 eV in r²SCAN, it missed 76 measured coefficients by 24 μV/K in the median, and nine in ten by under 100."}, "notes": ["BoltzTraP2 interpolated the bands from 331 k-points that symmetry leaves distinct, and misses further points near the edges by about 1 meV.", "The undoped values hang on the gap, and the coefficient above all on the assumption that electrons and holes have the same relaxation time. At 300 K they hold only for a perfect crystal, since a real one's defects can outnumber so few carriers.", "Each mass is that of one parabolic band with as many holes and the same conductivity or Seebeck coefficient. Those are of the holes alone, and count the undoped crystal's own among them.", "The values without an axis are for grains of all orientations side by side. In so low a symmetry the axes are the conductivity's principal ones, which are found anew at each doping and temperature.", "While one sign of carrier conducts, the coefficient depends on how the relaxation time changes with energy, and not on its length. The second set of values has scattering in proportion to the density of states, which in doped crystals missed measurements by more, nearly always falling short, and sometimes had the wrong sign.", "The highest power factor is sought among the dopings of 10¹⁷ to 10²¹ per cm³ that give the coefficient the carriers' own sign, and leave the Fermi level within 0.5 eV of the gap.", "Doping only moves the Fermi level in the static crystal's bands, which is crude at 10²¹ per cm³. Phonon drag and polarons are left out, and whether the crystal can be so doped or so heated isn't calculated.", "The remaining notes are on the crystal's structure and ground state.", "The ground state's two gaps alone don't show whether spin–orbit coupling has inverted the bands.", "Without spin–orbit coupling, a narrow gap in r²SCAN+rVV10 of a compound of Sb, Te, Hg or Tl can be too wide as well as too narrow.", "With spin–orbit coupling a gap in r²SCAN+rVV10 is usually too narrow, unless the bands are inverted, so it needn't be nearer the real one than the gap without."], "caution": "Some of these results are doubtful; see the notes after them.", "structure": {"cell": {"a": 7.985, "b": 13.828, "c": 7.989, "beta": 109.52}, "sites": [["Hg", "4a", 0, 0.0832, 0], ["Cd", "4a", -0.0007, 0.4168, 0.0005], ["Cd", "4a", 0.0005, 0.25, 0.5005], ["Te", "4a", 0.3751, 0.2497, 0.6261], ["Te", "4a", 0.3744, 0.4164, 0.1247], ["Te", "4a", 0.3759, 0.0835, 0.126]], "relaxed_in": "r²SCAN+rVV10", "starting_structure": "a calculated one from the Alexandria database"}, "values": {"net_doping_per_cm3": [1e+18, 1e+19, 1e+20, 1e+21], "seebeck_coefficient_microvolt_per_K": {"300 K": [454, 260, 99, 28], "600 K": [372, 351, 170, 54], "900 K": [-85, 339, 220, 77]}, "seebeck_coefficient_with_scattering_by_density_of_states_microvolt_per_K": {"300 K": [398, 210, 62, 7], "600 K": [-365, 203, 118, 14], "900 K": [-220, -235, 130, 24]}, "seebeck_coefficient_by_axis_microvolt_per_K": {"best conducting": {"300 K": [453, 259, 99, 31], "600 K": [372, 350, 170, 62], "900 K": [-86, 340, 223, 87]}, "second": {"300 K": [455, 261, 99, 27], "600 K": [373, 351, 171, 50], "900 K": [-83, 340, 220, 72]}, "third": {"300 K": [456, 262, 99, 26], "600 K": [372, 351, 170, 49], "900 K": [-86, 337, 218, 71]}}, "conductivity_over_relaxation_time_1e18_per_ohm_m_s": {"300 K": [0.054, 0.54, 5.1, 40], "600 K": [0.062, 0.51, 4.9, 39], "900 K": [0.32, 0.52, 4.6, 37]}, "conductivity_over_relaxation_time_by_axis_1e18_per_ohm_m_s": {"best conducting": {"300 K": [0.056, 0.55, 5.2, 41], "600 K": [0.063, 0.51, 4.9, 41], "900 K": [0.32, 0.53, 4.7, 39]}, "second": {"300 K": [0.054, 0.54, 5.1, 40], "600 K": [0.062, 0.51, 4.9, 38], "900 K": [0.32, 0.53, 4.6, 36]}, "third": {"300 K": [0.053, 0.53, 5.1, 39], "600 K": [0.062, 0.5, 4.8, 37], "900 K": [0.31, 0.52, 4.5, 35]}}, "undoped_seebeck_coefficient_microvolt_per_K": {"300 K": -507, "600 K": -247, "900 K": -164}, "undoped_seebeck_coefficient_with_scattering_by_density_of_states_microvolt_per_K": {"300 K": -607, "600 K": -290, "900 K": -190}, "undoped_seebeck_coefficient_by_axis_microvolt_per_K": {"best conducting": {"300 K": -506, "600 K": -247, "900 K": -165}, "second": {"300 K": -506, "600 K": -246, "900 K": -163}, "third": {"300 K": -508, "600 K": -247, "900 K": -164}}, "undoped_conductivity_over_relaxation_time_1e18_per_ohm_m_s": {"300 K": 0.00068, "600 K": 0.072, "900 K": 0.4}, "undoped_conductivity_over_relaxation_time_by_axis_1e18_per_ohm_m_s": {"best conducting": {"300 K": 0.00069, "600 K": 0.072, "900 K": 0.41}, "second": {"300 K": 0.00068, "600 K": 0.071, "900 K": 0.4}, "third": {"300 K": 0.00068, "600 K": 0.071, "900 K": 0.4}}, "undoped_carriers_of_each_sign_per_cm3": {"300 K": 1200000000000000.0, "600 K": 1.6e+17, "900 K": 1.1e+18}, "fermi_level_below_the_valence_band_top_eV": {"300 K": [-0.07, -0.01, 0.1, 0.39], "600 K": [-0.2, -0.08, 0.07, 0.38], "900 K": [-0.31, -0.17, 0.03, 0.37]}, "conductivity_mass_in_electron_masses": {"300 K": [0.52, 0.52, 0.55, 0.7], "600 K": [0.55, 0.55, 0.58, 0.73], "900 K": [0.59, 0.59, 0.61, 0.77]}, "seebeck_mass_in_electron_masses": {"300 K": [0.74, 0.74, 0.77, 0.94], "600 K": [0.77, 0.77, 0.8, 0.91], "900 K": [0.81, 0.81, 0.83, 0.89]}, "highest_power_factor_over_relaxation_time_1e10_W_per_m_K2_s": {"300 K": 5.2, "600 K": 15, "900 K": 27}, "doping_at_that_power_factor_per_cm3": {"300 K": 6e+19, "600 K": 2e+20, "900 K": 3e+20}, "seebeck_coefficient_at_that_power_factor_microvolt_per_K": {"300 K": 130, "600 K": 126, "900 K": 136}, "gap_of_these_bands_eV": 0.38}, "ground_state": {"method": "r²SCAN+rVV10", "program": "dft", "energy_above_hull_meV_per_atom": 4, "magnetic_order": "none"}, "notes_on_the_results": {"notes": ["The undoped crystal's own electrons and holes change the coefficient by 10 μV/K or more up to 10¹⁸ per cm³ at 600 K and up to 10¹⁹ at 900 K, and the second set's often at heavier doping and lower temperature too. Those values, of which some even have their sign reversed, hang on the gap, and on giving electrons and holes the same relaxation time. r²SCAN usually makes a gap too narrow. HSE06 gives these bands a gap of 0.72 eV.", "The bands have a gap of 0.38 eV, against a gap of 0.64 eV without spin–orbit coupling.", "Within 0.3 eV of their top, the valence bands have maxima at Γ (one valley, shared by 2 bands)."]}, "run_times": {"this_property": ["r²SCAN single point, 2 runs (12 atoms): 14 s (3×3×3 k-mesh) and 47 s (96 k-points) on 4 vCPUs (Intel Xeon 6975P-C).", "r²SCAN single point with band energies, 2 runs (12 atoms, 63 k-points): 19 s (bands at 5 k-points) and 47 s (bands at 84 k-points) on 4 vCPUs (AMD EPYC 9R45).", "r²SCAN+SOC single point with band energies, 4 runs (12 atoms, 60 k-points): from 53 s (bands at 32 k-points) to 3.8 min (bands at 190 k-points) on 16 vCPUs (AMD EPYC), summing to 7.8 min.", "BoltzTraP2, band interpolation and Boltzmann transport (12 atoms, 12 bands, 331 irreducible k-points): 10 s on 4 vCPUs (AMD EPYC).", "BoltzTraP2, band interpolation and search for valleys (12 atoms, 12 bands, 331 irreducible k-points): 8 s on 4 vCPUs (AMD EPYC).", "Together these used 2.2 vCPU-hours."]}}